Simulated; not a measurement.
{"formula": "LiV2F6", "space_group": "P4_2/mnm", "property": "magnetic moments under pressure", "method": {"name": "r²SCAN+U (U = 1 eV on V), from cells of slightly less and more volume with the shape and atoms relaxed, at 0 K", "program": "dft", "known_error": "In our tests of r²SCAN on three strongly magnetic metals, the net moment's fall with pressure was within 12% of the measured one in two of them, but three times too small in YFe₂, and in 29 crystals whose d ln m/d ln V was 1 or more, another meta-GGA found no magnetic order in half, and typically differed by a factor of two in the rest."}, "notes": ["The remaining notes are on the crystal's structure and ground state.", "r²SCAN+U can choose the wrong magnetic order, or give one to a crystal that really has none."], "caution": "The crystal's structure or ground state is in some doubt; see the notes after the results.", "values": {"log_moment_slope_with_log_volume": 0.03, "hydrostatic_bulk_modulus_GPa": 88.7}, "structure": {"cell": {"a": 4.669, "c": 9.267}, "sites": [["Li", "2a", 0, 0, 0], ["V", "4e", 0, 0, 0.3327], ["F", "4f", 0.3045, 0.3045, 0], ["F", "8j", 0.3011, 0.3011, 0.3316]], "relaxed_in": "r²SCAN+U (U = 1 eV on V)", "starting_structure": "a calculated one from the Materials Project"}, "ground_state": {"method": "r²SCAN+U", "program": "dft", "energy_above_hull_meV_per_atom": 0, "magnetic_order": "ferromagnetic"}, "notes_on_the_results": {"notes": ["With 2% less and more volume (steps of 0.02 in ln V), and the shape and atoms relaxed, in the same magnetic order, the pressure changes by +1.86 and −1.69 GPa, which is a bulk modulus of 88.7 GPa. Each 1% of volume changes a by 0.37% and c by 0.27%.", "The integral of the spin density's size, which is 0.56 μB per atom, changes by −0.07% when squeezed and by +0.07% when stretched, so d ln m/d ln V is 0.03. The net moment doesn't change.", "The remaining notes are on the crystal's structure and ground state.", "The crystal comes out as a metal with its U, which suits insulators: a U favours moments, and an order of charges or orbitals that would open a gap can be missed."]}, "run_times": {"this_property": ["r²SCAN+U relaxation in a fixed cell, 5 runs (18 atoms, 432 k-points, spin-polarised): from 17 s (1 step) to 44 s (4 steps) on 16 vCPUs (AMD EPYC), summing to 2.5 min."]}}